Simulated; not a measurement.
{"formula": "Rb4PtP2", "space_group": "R-3m", "property": "refractive index and optical absorption", "method": {"name": "r²SCAN+rVV10 by independent particles, moved to HSE06's gap, without excitons, local fields, phonons or spin–orbit coupling", "program": "dft", "known_error": "We have no test on magnets, and in our tests on 54 other crystals with direct gaps over 1.2 eV, it missed the refractive index measured below the gap by 3% on average."}, "notes": ["In a magnet one shift for all transitions is crude, and those within an ion's own shell, which colour many such crystals, are missing. Its magnetic order, with its orbitals, has less symmetry than the given structure, and so adds to any difference between polarisations. Domains, or warmth, would average that part out. If p, d or f levels of Pt form a band edge, spin–orbit coupling mixes them, which can brighten a weak or forbidden transition, though not one that parity forbids, and can shrink the spread between polarisations.", "Spin–orbit coupling, which is left out, may change the gap and this spectrum.", "The onsets share the error of HSE06's gap. In our one test on a magnet of a 4d or 5d metal HSE06's gap was about 2 eV wider than the measured one, and in 44 magnetic insulators of 3d metals it missed by 0.7 eV on average.", "The remaining notes are on the crystal's structure and ground state.", "Without a U, the gap in r²SCAN+rVV10 of a compound with moments on an open d shell can be several times too narrow.", "The magnetic orders were compared without spin–orbit coupling, which is strong on Pt, and can change which is lowest.", "r²SCAN+rVV10 can choose the wrong magnetic order, or give one to a crystal that really has none."], "caution": "Some of these results are doubtful; see the notes after them.", "structure": {"cell": {"a": 5.769, "c": 26.845}, "sites": [["Rb", "6c", 0, 0, 0.2111], ["Rb", "6c", 0, 0, 0.3724], ["Pt", "3a", 0, 0, 0], ["P", "6c", 0, 0, 0.0835]], "relaxed_in": "r²SCAN+rVV10", "starting_structure": "a calculated one from the Alexandria database"}, "values": {"refractive_index_at_long_wavelengths": 2.46, "electronic_permittivity": 6.22, "refractive_index_at_589_nm": 3.96, "refractive_index_at_589_nm_by_polarisation": {"across c": 2.05, "along c": 7.78}, "birefringence_at_long_wavelengths": 0.988, "birefringence_at_589_nm": 5.744, "abbe_number": null, "onset_of_direct_absorption_at_1_per_μm_eV": 1.1, "onset_above_band_gap_eV": 0.08, "onset_of_direct_absorption_at_10_per_μm_eV": 1.41, "direct_absorption_at_589_nm_per_μm": 28, "efficiency_of_an_ideal_solar_cell_0.5_μm_thick_by_direct_absorption_percent": 26.2}, "ground_state": {"method": "r²SCAN+rVV10", "program": "dft", "energy_above_hull_meV_per_atom": 29, "magnetic_order": "antiferromagnetic"}, "notes_on_the_results": {"notes": ["Every transition is moved up by 0.53 eV, which makes the least direct gap 1.10 eV, as in HSE06. The band gap in HSE06 is 1.02 eV, and without phonons nothing is absorbed between the two.", "The transition across r²SCAN+rVV10's least direct gap is weak: its Kane energy 2|p|²/m is 0.11 eV, as a mean over polarisations (0.16 across c and 0.01 along c). No transition at that point up to 3.0 eV higher has a mean Kane energy of 1 eV.", "Some polarisation reaches 1 per μm at 1.10 eV, and at 1.29 eV all of them do, a spread of 0.19 eV. By axis, it is first reached at 1.10 eV across c and 1.27 eV along c.", "Up to 8 eV, the mean ε₂, smoothed by 0.1 eV, has 6 peaks, of which the lowest in energy and the most prominent are 2.8 at 1.4 eV, 16 at 2.2 eV, 3.6 at 2.8 eV and 5.2 at 5.3 eV.", "Light of 589 nm lies above the direct gap, so the index there is the real part of a complex one, which we haven't tested and which can change fast with the wavelength. The mean index doesn't rise from 656 nm to 486, where it is 2.96 and 1.55, so it has no Abbe number.", "The mean indices, the absorption, its onsets and the efficiency are from n and k averaged over the three principal polarisations, whose permittivities are the eigenvalues of the complex tensor. The electronic permittivity is the mean of those eigenvalues in the static limit, and so needn't be the mean index squared. At 589 nm the three polarisations have indices of 2.04, 2.07 and 7.78, and coefficients 4πk/λ of 4.1, 5.3 and 76 per μm. The calculated state has less symmetry than the space group, so the principal polarisations aren't those that the space group singles out, and this spectrum is that of one domain. A figure across c is from ε averaged over that plane. The onsets that are given for single polarisations are for linear ones, which needn't be these. Where the polarisations differ much, a real film or powder can be far from their mean, depending on its grains' size and orientation.", "Sunlight (AM1.5G) offers 47.2 mA/cm² above the band gap of 1.02 eV, of which a film 500 nm thick on a mirror, with no reflection at its front, absorbs 39.3 by direct transitions. With only the radiative loss of a perfect absorber with that gap, a film's efficiency would be 26.2%.", "The order of its spins splits polarisations that the given structure makes alike, so the spread of the onsets is unsure, and the birefringence may owe something to that order.", "HSE06 can hold up moments and open a false gap in a compound of a 4d or 5d metal that is really a metal, as many ruthenates and molybdates are.", "The remaining notes are on the crystal's structure and ground state.", "A non-collinear magnetic order, of which none was calculated, is likely to be lower.", "In its magnetic order, a distortion strains the crystal by up to 0.2%, which is averaged out in the structure that is given."]}, "run_times": {"this_property": ["HSE06 single point with band energies (14 atoms, 18 k-points, bands at 6 k-points, spin-polarised): 32 s on 16 vCPUs (AMD EPYC).", "r²SCAN+rVV10 single point with independent-particle optics (14 atoms, 80 k-points, 162 bands, k·p interpolation between the k-points, spin-polarised): 55 s on 16 vCPUs (AMD EPYC).", "r²SCAN+rVV10 single point with independent-particle optics (14 atoms, 80 k-points, 1 k-point for the optics, 35 empty bands, spin-polarised): 27 s on 16 vCPUs (AMD EPYC).", "Together these used 30 vCPU-minutes."]}}